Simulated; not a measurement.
{"formula": "SrBePF", "space_group": "P4/nmm", "property": "relaxed structure and formation energy", "method": {"name": "r²SCAN", "program": "dft", "known_error": "On compounds other than oxides and halides in our tests, it missed measured formation enthalpies by 0.06 eV per atom and volumes by 1.6% on average. Its competing phases and elements may have used any of our builds. Put on one zero, their energies agreed within 0.13 meV per atom in nine of ten, but about one magnetic run in fifty ended in another state."}, "notes": ["A learned potential took the relaxation's first steps, and DFT finished it. No distortion of lower symmetry was looked for, except any that an order of spins or orbitals brings, so the crystal may be unstable against one.", "The hull is built from a list of measured and predicted phases of these elements, in the same method. Most of those were relaxed by a learned potential and then loosely by DFT, which in a few left the potential's cell as it was.", "The formation energy is relative to fcc Sr (ferromagnetic in r²SCAN, unlike the real metal; the moments lower that metal by about 8 meV per Sr atom), hcp Be, black P (measured enthalpies usually start from red P or else from white P, which lies higher) and F₂ molecules.", "Our list of phases has no other structure of this formula, so none was compared.", "The gap in r²SCAN is typically 20 to 30% too narrow, by our tests."], "values": {"formation_energy_eV_per_atom": -2.131, "energy_above_hull_meV_per_atom": 0, "cohesive_energy_eV_per_atom": 4.6, "band_gap_eV": 1.7, "gap_is_direct": true, "least_direct_gap_eV": 1.7, "density_g_per_cm3": 3.73, "volume_Å3_per_atom": 16.34, "magnetic_order": "none", "dimensions_of_bonding": 3, "is_polar": false, "nearest_neighbours_Å": {"Be–P": 2.27, "Sr–F": 2.44}, "neighbours": {"Sr": "4 F at 2.44 Å and 4 P at 3.21 Å [SrF₄P₄ square antiprism]", "Be": "4 P at 2.27 Å [BeP₄ tetrahedron, angles 107 to 115°]", "P": "4 Be at 2.27 Å and 4 Sr at 3.21 Å", "F": "4 Sr at 2.44 Å"}, "shortest_distances_of_other_pairs_Å": {"Be–Be": 2.71, "Sr–Be": 3.52, "Sr–Sr": 3.83}, "lowest_mixture_of_other_formulas": [{"formula": "SrBe2P2", "space_group": "I4/mmm", "share_of_atoms": 0.625, "formation_energy_eV_per_atom": -0.837, "structure_is_from": "OQMD"}, {"formula": "SrF2", "space_group": "Fm-3m", "share_of_atoms": 0.375, "formation_energy_eV_per_atom": -4.24, "structure_is_from": "the Materials Project"}], "energy_above_that_mixture_meV_per_atom": -18}, "structure": {"origin_choice": 2, "cell": {"a": 3.83, "c": 8.908}, "sites": [["Sr", "2c", 0.25, 0.25, 0.3311], ["Be", "2a", 0.75, 0.25, 0], ["P", "2c", 0.25, 0.25, 0.8624], ["F", "2b", 0.75, 0.25, 0.5]], "relaxed_in": "r²SCAN", "before_relaxation": {"source": "a calculated one, made by putting other elements into a structure from the Materials Project or the Crystallography Open Database and relaxing it with the learned potential PET-OMat", "space_group": "P4/nmm", "origin_choice": 2, "cell": {"a": 3.854, "c": 8.957}, "sites": [["Sr", "2c", 0.25, 0.25, 0.3301], ["Be", "2a", 0.75, 0.25, 0], ["P", "2c", 0.25, 0.25, 0.8639], ["F", "2b", 0.75, 0.25, 0.5]]}}, "notes_on_the_results": {"notes": ["Through its 4 P and 4 F, Sr shares faces with 4 Sr, edges with 4 Sr and 4 Be, and corners with 4 Sr and 8 Be. Through its 4 P, Be shares edges with 4 Sr and 4 Be, and corners with 8 Sr and 4 Be (Be–P–Be 115°).", "The relaxed crystal is itself among the listed phases, one from our own calculations.", "No moments survive from a start with parallel spins.", "The band gap is direct, at Γ."]}, "run_times": {"relaxation_and_ground_state": ["The learned potential PET-MAD, first guess at the structure, which DFT may not use (8 atoms): 17 s on 4 vCPUs (AMD EPYC).", "r²SCAN single point, 2 runs (8 atoms): 4 s (72 k-points, spin-polarised) and 5 s (294 k-points) on 4 vCPUs.", "r²SCAN relaxation (8 atoms, 72 k-points, 4 steps): 7 s on 4 vCPUs (Intel Xeon).", "r²SCAN single point with band energies, 2 runs (8 atoms, 72 k-points): 5 s (bands at 3 k-points) and 7 s (bands at 63 k-points) on 4 vCPUs (Intel Xeon).", "Together these used 3.0 vCPU-minutes."]}}